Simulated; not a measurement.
{"formula": "Mg2Pd3Sn2", "space_group": "R3m", "property": "relaxed structure and formation energy", "method": {"name": "r²SCAN", "program": "dft", "known_error": "On alloys and other crystals with few anions or none in our tests, it missed measured formation enthalpies by 0.05 eV per atom and volumes by 1.5% on average. Its competing phases and elements may have used one too. Put on one zero, their energies agreed within 0.13 meV per atom in nine of ten, but about one magnetic run in fifty ended in another state."}, "notes": ["A learned potential took the relaxation's first steps, and DFT finished it. No distortion of lower symmetry was looked for, except any that an order of spins or orbitals brings, so the crystal may be unstable against one.", "The values with spin–orbit coupling rest on a further run, with no atom moved. All the others leave it out.", "The hull is built from a list of measured and predicted phases of these elements, in the same method. Most of those were relaxed by a learned potential and then loosely by DFT, which in a few left the potential's cell as it was.", "In our tests the cohesive energies of 22 transition metals missed by 0.4 eV per atom on average, and a compound carries its elements' errors in proportion.", "The states at the Fermi level are averaged over about 0.1 eV.", "A label such as Mg1 counts that element's sites, in the structure's order.", "The formation energy is relative to hcp Mg, fcc Pd (ferromagnetic in r²SCAN, unlike the real metal; the moments lower that metal by about 10 meV per Pd atom) and grey Sn.", "Our list of phases has no other structure of this formula, so none was compared.", "r²SCAN puts grey tin, the reference for Sn, about 0.1 eV per atom too far below white tin, the metal (against the real difference in Mehl et al., arXiv:2010.07168). So a metal's formation energy can be about 0.1 eV too high for each Sn atom, as our fit to measured intermetallics also finds, with a wide scatter. That changes its energy above the hull only where elemental Sn is a competing phase."], "structure": {"cell": {"a": 4.522, "c": 21.829}, "sites": [["Mg", "3a", 0, 0, 0], ["Mg", "3a", 0, 0, 0.4902], ["Pd", "3a", 0, 0, 0.1234], ["Pd", "3a", 0, 0, 0.6184], ["Pd", "3a", 0, 0, 0.8713], ["Sn", "3a", 0, 0, 0.2494], ["Sn", "3a", 0, 0, 0.7434]], "relaxed_in": "r²SCAN", "before_relaxation": {"source": "a calculated one from the Open Quantum Materials Database", "space_group": "R3m", "cell": {"a": 4.553, "c": 22.055}, "sites": [["Mg", "3a", 0, 0, 0], ["Mg", "3a", 0, 0, 0.4908], ["Pd", "3a", 0, 0, 0.1231], ["Pd", "3a", 0, 0, 0.6186], ["Pd", "3a", 0, 0, 0.871], ["Sn", "3a", 0, 0, 0.2493], ["Sn", "3a", 0, 0, 0.7432]]}}, "values": {"formation_energy_eV_per_atom": -0.64, "energy_above_hull_meV_per_atom": 0, "cohesive_energy_eV_per_atom": 3.82, "band_gap_eV": 0.0, "states_at_fermi_level_per_eV_per_atom": 0.37, "unenhanced_sommerfeld_coefficient_mJ_per_K2_per_mol_of_atoms": 0.88, "density_g_per_cm3": 7.8, "volume_Å3_per_atom": 18.41, "magnetic_order": "none", "formation_energy_with_spin_orbit_eV_per_atom": -0.635, "band_gap_with_spin_orbit_eV": 0.0, "states_at_fermi_level_with_spin_orbit_per_eV_per_atom": 0.37, "dimensions_of_bonding": 3, "is_polar": true, "nearest_neighbours_Å": {"Mg–Pd": 2.69, "Pd–Sn": 2.72}, "neighbours": {"Mg1": "5 Pd (1 at 2.69, 1 at 2.81 and 3 at 2.82 Å) and 6 Sn (3 at 3.10 and 3 at 3.19 Å)", "Mg2": "7 Pd (3 at 2.71, 1 at 2.80 and 3 at 2.81 Å) and 3 Sn at 3.14 Å [3 more Sn at 3.30 Å]", "Pd1": "4 Mg (1 at 2.69 and 3 at 2.71 Å), 4 Sn (1 at 2.75 and 3 at 2.80 Å) and 3 Pd at 3.16 Å", "Pd2": "4 Sn (3 at 2.72 and 1 at 2.73 Å), 4 Mg (1 at 2.80 and 3 at 2.82 Å) and 3 Pd at 3.15 Å", "Pd3": "4 Sn at 2.79 Å, 4 Mg at 2.81 Å and 6 Pd (3 at 3.15 and 3 at 3.16 Å)", "Sn1": "7 Pd (3 at 2.72, 1 at 2.75 and 3 at 2.79 Å) and 3 Mg at 3.19 Å [3 more Mg at 3.30 Å]", "Sn2": "5 Pd (1 at 2.73, 1 at 2.79 and 3 at 2.80 Å) and 6 Mg (3 at 3.10 and 3 at 3.14 Å)"}, "lowest_mixture_of_other_formulas": [{"formula": "Mg4Pd5Sn4", "space_group": "R3m", "share_of_atoms": 0.619, "formation_energy_eV_per_atom": -0.597, "structure_is_by_analogy": true}, {"formula": "MgPd2Sn", "space_group": "Fm-3m", "share_of_atoms": 0.381, "formation_energy_eV_per_atom": -0.666, "structure_is_from": "the Materials Project"}], "energy_above_that_mixture_meV_per_atom": -17}, "notes_on_the_results": {"notes": ["The relaxed crystal is itself among the listed phases, one from OQMD.", "No lower state came from starting with parallel spins."]}, "run_times": {"relaxation_and_ground_state": ["The learned potential PET-MAD, first guess at the structure, which DFT may not use (7 atoms): 14 s on 4 vCPUs (Intel Xeon).", "r²SCAN single point, 5 runs (7 atoms): from 10 s (256 k-points, light settings) to 36 s (864 k-points) on 4 vCPUs (AMD EPYC), summing to 93 s.", "r²SCAN relaxation (7 atoms, 320 k-points, 4 steps): 20 s on 4 vCPUs (AMD EPYC).", "r²SCAN single point with band energies (7 atoms, 392 k-points, bands at 180 k-points): 33 s on 4 vCPUs (AMD EPYC).", "r²SCAN single point with density of states (7 atoms, 196 k-points, 1,568-point k-mesh for the density of states): 23 s on 4 vCPUs (AMD EPYC).", "r²SCAN+SOC single point with density of states (7 atoms, 196 k-points, 1,568-point k-mesh for the density of states): 23 s on 16 vCPUs (AMD EPYC).", "Together these used 18 vCPU-minutes."]}}